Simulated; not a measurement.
{"formula": "LaNi2SbP", "space_group": "P4/nmm", "property": "relaxed structure and formation energy", "method": {"name": "r²SCAN", "program": "dft", "known_error": "On compounds other than oxides and halides in our tests, it missed measured formation enthalpies by 0.06 eV per atom and volumes by 1.6% on average. Its competing phases and elements may have used any of our builds. Put on one zero, their energies agreed within 0.13 meV per atom in nine of ten, but about one magnetic run in fifty ended in another state."}, "notes": ["A learned potential took the relaxation's first steps, and DFT finished it. No distortion of lower symmetry was looked for, except any that an order of spins or orbitals brings, so the crystal may be unstable against one.", "The values with spin–orbit coupling rest on a further run, with no atom moved. All the others leave it out.", "The hull is built from a list of measured and predicted phases of these elements, in the same method. Most of those were relaxed by a learned potential and then loosely by DFT, which in a few left the potential's cell as it was.", "In our tests the cohesive energies of 22 transition metals missed by 0.4 eV per atom on average, and a compound carries its elements' errors in proportion.", "The states at the Fermi level are averaged over about 0.1 eV.", "A label such as Ni1 counts that element's sites, in the structure's order.", "Our list of phases has no other structure of this formula, so none was compared."], "values": {"formation_energy_eV_per_atom": -0.909, "energy_above_hull_meV_per_atom": 53, "cohesive_energy_eV_per_atom": 4.74, "band_gap_eV": 0.0, "states_at_fermi_level_per_eV_per_atom": 0.39, "unenhanced_sommerfeld_coefficient_mJ_per_K2_per_mol_of_atoms": 0.93, "density_g_per_cm3": 7.57, "volume_Å3_per_atom": 17.95, "magnetic_order": "none", "formation_energy_with_spin_orbit_eV_per_atom": -0.908, "band_gap_with_spin_orbit_eV": 0.0, "states_at_fermi_level_with_spin_orbit_per_eV_per_atom": 0.4, "dimensions_of_bonding": 3, "is_polar": false, "nearest_neighbours_Å": {"Ni–P": 2.32, "Ni–Sb": 2.52, "La–P": 3.1}, "neighbours": {"La": "4 P at 3.10 Å, 9 Ni (1 at 3.10, 4 at 3.33 and 4 at 3.38 Å) and 4 Sb at 3.31 Å [1 more Sb at 3.92 Å]", "Ni1": "4 Sb at 2.52 Å, 4 Ni at 3.05 Å and 4 La at 3.38 Å", "Ni2": "4 P at 2.32 Å, 1 Sb at 2.65 Å and 5 La (1 at 3.10 and 4 at 3.33 Å)", "Sb": "5 Ni (4 at 2.52 and 1 at 2.65 Å) and 4 La at 3.31 Å [1 more La at 3.92 Å]", "P": "4 Ni at 2.32 Å and 4 La at 3.10 Å [PNi₄La₄ triangular dodecahedron]"}, "lowest_mixture_of_other_formulas": [{"formula": "LaNi5P3", "space_group": "Cmcm", "share_of_atoms": 0.6, "formation_energy_eV_per_atom": -0.864, "structure_is_from": "the Materials Project"}, {"formula": "LaSb", "space_group": "Fm-3m", "share_of_atoms": 0.267, "formation_energy_eV_per_atom": -1.534, "structure_is_from": "the Materials Project"}, {"formula": "NiSb", "space_group": "P6_3/mmc", "share_of_atoms": 0.133, "formation_energy_eV_per_atom": -0.255, "structure_is_from": "the Materials Project"}], "energy_above_that_mixture_meV_per_atom": 53}, "structure": {"origin_choice": 2, "cell": {"a": 4.309, "c": 9.664}, "sites": [["La", "2c", 0.25, 0.25, 0.2698], ["Ni", "2a", 0.75, 0.25, 0], ["Ni", "2c", 0.25, 0.25, 0.5904], ["Sb", "2c", 0.25, 0.25, 0.8642], ["P", "2b", 0.75, 0.25, 0.5]], "relaxed_in": "r²SCAN", "before_relaxation": {"source": "a calculated one, made by putting other elements into a structure from the Materials Project or the Crystallography Open Database and relaxing it with the learned potential PET-OMat", "space_group": "P4/nmm", "origin_choice": 2, "cell": {"a": 4.3, "c": 9.757}, "sites": [["La", "2c", 0.25, 0.25, 0.2708], ["Ni", "2a", 0.75, 0.25, 0], ["Ni", "2c", 0.25, 0.25, 0.5925], ["Sb", "2c", 0.25, 0.25, 0.8622], ["P", "2b", 0.75, 0.25, 0.5]]}}, "notes_on_the_results": {"notes": ["Through its 4 P, La shares a face with 1 Ni, edges with 4 La and 4 Ni, and corners with 4 La (La–P–La 88°) and 4 Ni. Through its 4 P, Ni2 shares a face with 1 La, edges with 4 La and 4 Ni, and corners with 4 La and 4 Ni (Ni–P–Ni 136°). That count leaves out Sb.", "The formation energy is relative to double hcp La, ferromagnetic fcc Ni, rhombohedral Sb and black P (measured enthalpies usually start from red P or else from white P, which lies higher).", "No lower state came from starting with parallel or opposed spins."]}, "run_times": {"relaxation_and_ground_state": ["The learned potential PET-OMat, first guess at the structure, which DFT may not use (10 atoms): 10 s on 4 vCPUs (AMD EPYC).", "r²SCAN single point, 9 runs (10 atoms): from 9 s (196 k-points, light settings) to 22 s (192 k-points, spin-polarised, light settings) on 4 vCPUs (AMD EPYC), summing to 2.2 min.", "r²SCAN single point, 3 runs (20 atoms, spin-polarised, light settings): from 12 s (98 k-points) to 23 s (96 k-points) on 16 vCPUs (AMD EPYC), summing to 51 s.", "r²SCAN relaxation (10 atoms, 216 k-points, 5 steps): 20 s on 4 vCPUs (AMD EPYC).", "r²SCAN relaxation (10 atoms, 486 k-points, 5 steps): 13 s on 16 vCPUs (AMD EPYC).", "r²SCAN single point with band energies (10 atoms, 256 k-points, bands at 126 k-points): 11 s on 16 vCPUs (AMD EPYC).", "r²SCAN single point with density of states (10 atoms, 147 k-points, 1,176-point k-mesh for the density of states): 17 s on 4 vCPUs (AMD EPYC).", "r²SCAN+SOC single point with density of states (10 atoms, 147 k-points, 1,176-point k-mesh for the density of states): 26 s on 16 vCPUs (AMD EPYC).", "Together these used 39 vCPU-minutes."]}}